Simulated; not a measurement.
{"formula": "InP", "space_group": "P6_3mc", "property": "a calculation that gave no result", "of": {"calculation": "a search for hops corrected by DFT", "settings": {"ion": "In", "by": "interstitial", "directions": 1}}, "method": {"name": "a search for hops corrected by DFT, for the crystal as relaxed in r²SCAN+rVV10", "program": "UPET 0.3.1, and the DFT code"}, "notes": ["The remaining notes are on the crystal's structure and ground state.", "The gap in r²SCAN+rVV10 is typically 20 to 30% too narrow, by our tests."], "structure": {"cell": {"a": 4.155, "c": 6.82}, "sites": [["In", "2b", "1/3", "2/3", 0], ["P", "2b", "1/3", "2/3", 0.3745]], "relaxed_in": "r²SCAN+rVV10", "starting_structure": "a calculated one from the Open Quantum Materials Database"}, "ground_state": {"method": "r²SCAN+rVV10", "program": "dft", "energy_above_hull_meV_per_atom": 0, "magnetic_order": "none"}, "notes_on_the_results": {"notes": ["No barrier is given for interstitial In, since DFT didn't settle the saddle in 10 steps from the learned potential's structure. The search ran in the learned potential PET-MAD, in a supercell of 48 atoms that repeats every 10.8 Å, with the crystal's lattice held. The interstitial is made by adding In³⁺, against a uniform background charge. A real interstitial may take a lower charge than that. As the potential relaxes it in this supercell, without DFT, the interstitial is at (0.00, 0.00, 0.20), with 3 P at 2.77 Å and 6 In at 2.92 to 3.25 Å. Energies are counted from the interstitial's lowest form, and the potential's values, in the same supercell, are in brackets. Those values, all of the potential's other figures below and the lengths of the hops come from structures that the potential relaxed and DFT didn't. The hops calculated in r²SCAN+rVV10 are one of 3.41 Å along c, with its saddle at 0.58 eV (1.45); one in which 2 atoms move together, by 2.75 and 2.74 Å, at 0.70 eV (1.17); one in which 2 atoms move together, by 3.17 and 2.74 Å, at 2.54 eV (1.63). DFT's steps broke off before they had settled the saddle at 2.54 eV, so that energy is only the last step's, and is no result. The potential's own energies, on structures that it relaxed and DFT didn't, give 1.17 eV in this supercell. Taken as they stand, DFT's give a path along c at 0.58 eV. That figure comes from a run that broke down, so it is no result. In the supercell the potential has 1.17 eV for the saddle that limits its own easiest path, and on the same structures, with no atom moved, a second potential, PET-OMat, has 0.89 eV."]}, "run_times": {"this_calculation": ["The learned potential PET-MAD, relaxations and nudged elastic bands for an interstitial's hops, then single points of the smaller cell in PET-OMat (49 atoms, at least 7 paths, minima and saddles relaxed again with 193 atoms): 67 min on 16 vCPUs (AMD EPYC).", "The learned potential PET-MAD, finite-difference Hessian to precondition DFT's steps, 4 runs (49 atoms): 27 to 50 s each on 4 vCPUs, summing to 2.3 min.", "r²SCAN+rVV10 single point, 23 runs (49 atoms, 1 k-point, charged cell): 9 to 21 s each on 4 vCPUs (AMD EPYC), summing to 5.6 min.", "Together these used 18 vCPU-hours."]}}